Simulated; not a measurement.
{"formula": "Sc3Mn2Si3", "space_group": "Cmcm", "property": "electric field gradients and quadrupole couplings", "method": {"name": "r²SCAN", "program": "dft", "known_error": "In our tests on 74 crystals, none a known magnet or with a U, 83 quadrupole couplings lay typically 10% from the measured ones, but small ones can be far off, and in four salts with nearly degenerate d orbitals Fe's Mössbauer splittings were mostly 1.6 to 3 times too large."}, "notes": ["The gradients are for atoms at rest. Vzz is the tensor's principal value of largest size. A coupling is the size of eQVzz/h, for the isotope's tabulated quadrupole moment Q (Stone, IAEA, INDC(NDS)-0833, 2021). A site's number counts its element's sites in the structure's order.", "The gradients are those of the magnetic state, whose order, uneven filling of the orbitals or slight distortion can give a site a gradient or an asymmetry that the structure's symmetry forbids. Where it makes a site's atoms differ, the largest is given. An NQR line leaves out the hyperfine field of that order, which would split it.", "The remaining notes are on the crystal's structure and ground state.", "r²SCAN can give a metal moments that are too large, or that the real one lacks, and can choose the wrong order."], "caution": "Some of these results are doubtful; see the notes after them.", "values": {"sites": {"Sc1": {"Vzz_1e21_V_per_m2": -2.73, "asymmetry": 0.28, "Vzz_axis": "along c (towards a neighbouring Si)", "isotope": "45Sc", "quadrupole_coupling_size_MHz": 14.5, "highest_NQR_line_MHz": 3.09}, "Sc2": {"Vzz_1e21_V_per_m2": -0.74, "asymmetry": 0.05, "Vzz_axis": "at 52° to its shortest bond (to Si)", "isotope": "45Sc", "quadrupole_coupling_size_MHz": 3.94, "highest_NQR_line_MHz": 0.843}, "Mn": {"Vzz_1e21_V_per_m2": -2.42, "asymmetry": 0.31, "isotope": "55Mn", "quadrupole_coupling_size_MHz": 19.3, "highest_NQR_line_MHz": 5.68}, "Si1": {"Vzz_1e21_V_per_m2": 1.04, "asymmetry": 0.02}, "Si2": {"Vzz_1e21_V_per_m2": 2.54, "asymmetry": 0.49}}}, "structure": {"cell": {"a": 3.969, "b": 10.389, "c": 13.135}, "sites": [["Sc", "4c", 0, 0.1443, 0.25], ["Sc", "8f", 0, 0.4302, 0.1149], ["Mn", "8f", 0, 0.2801, 0.5855], ["Si", "4c", 0, 0.844, 0.25], ["Si", "8f", 0, 0.1046, 0.0407]], "relaxed_in": "r²SCAN", "starting_structure": "a guess, made by putting other elements into another crystal's structure, and relaxing or resizing it with learned potentials"}, "ground_state": {"method": "r²SCAN", "program": "dft", "energy_above_hull_meV_per_atom": 2, "magnetic_order": "antiferromagnetic"}, "notes_on_the_results": {"notes": ["At Mn, Si1 and Si2, a coarser mesh of k-points may change the gradient by up to a quarter, or by 0.04 × 10²¹ V/m² where it is small."]}, "run_times": {"this_property": ["r²SCAN single point with electric field gradients, 2 runs (16 atoms, spin-polarised): 1.8 min (450 k-points) and 2.5 min (768 k-points) on 16 vCPUs (AMD EPYC)."]}}